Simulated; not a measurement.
{"formula": "V3Si", "space_group": "Pm-3n", "property": "magnetic order and moments", "units": {"net spin moment": "μB per formula unit", "spin moment of V": "μB"}, "notes": ["An atom's calculated moment is the spin within a sphere whose radius is about 0.4 of its shortest bond. That isn't what is measured: in an ionic crystal it leaves out part of the ion's spin, a tenth in one test. So no difference from a measured moment is worked out.", "The measured volume is a single paper's, mostly at room temperature, and other papers' can differ from it by 1 or 2%.", "A ground state's magnetic order is among collinear orders.", "A ground state's net spin moment is of the spins alone.", "A ground state's spin moment of V is of the spin within an atomic sphere.", "A hybrid's magnetic order is among a few collinear orders from r²SCAN's search.", "The starting structure is a measured one from the Crystallography Open Database, with 8 atoms in the primitive cell.", "Each ground state has the lowest of a few collinear magnetic orders, which needn't be the real crystal's.", "A method without structure_from relaxed the crystal itself. Its time sums all of its runs on this crystal, with any search of magnetic orders. A method with structure_from starts from that ground state, whose runs its time leaves out, and so does one with relaxed_again_from, which then relaxes the crystal by its own method. Runs on elements and free atoms, which many crystals share, are mostly left out too. Machines differ, so like runs' times can differ severalfold. K-points are counted before symmetry."], "calculated": {"the local density approximation": [{"method": "LDA", "program": "our DFT code", "values": {"magnetic order": "none", "net spin moment": 0.0, "spin moment of V": 0.0}, "volume_above_measured_percent": -7.8, "vCPU_hours": 0.35, "longest_run": "Our DFT code, LDA single point (16 atoms, 250 k-points, spin-polarised, light settings): 2.1 min on 4 vCPUs (Intel Xeon)"}], "GGAs": [{"method": "AM05", "program": "VASP 6.6.1", "values": {"magnetic order": "none", "net spin moment": 0.0, "spin moment of V": 0.0}, "volume_above_measured_percent": -5.4}, {"method": "BLYP", "program": "our DFT code", "values": {"magnetic order": "none", "net spin moment": 0.0, "spin moment of V": 0.0}, "volume_above_measured_percent": 1.4, "vCPU_hours": 0.4, "longest_run": "Our DFT code, BLYP single point (16 atoms, 250 k-points, spin-polarised, light settings): 86 s on 4 vCPUs (AMD EPYC)"}, {"method": "PBE", "program": "VASP 6.6.1", "values": {"magnetic order": "none", "net spin moment": 0.0, "spin moment of V": 0.0}, "volume_above_measured_percent": -2.0}, {"method": "PBE", "program": "our DFT code", "values": {"magnetic order": "none", "net spin moment": 0.0, "spin moment of V": 0.0}, "volume_above_measured_percent": -2.0, "vCPU_hours": 0.34, "longest_run": "Our DFT code, PBE single point (16 atoms, 250 k-points, spin-polarised, light settings): 96 s on 4 vCPUs (AMD EPYC)"}, {"method": "PBEsol", "program": "our DFT code", "values": {"magnetic order": "none", "net spin moment": 0.0, "spin moment of V": 0.0}, "volume_above_measured_percent": -5.2, "vCPU_hours": 0.46, "longest_run": "Our DFT code, PBEsol single point (16 atoms, 250 k-points, spin-polarised, light settings): 2.2 min on 4 vCPUs (Intel Xeon)"}, {"method": "PBEsol", "program": "VASP 6.6.1", "values": {"magnetic order": "none", "net spin moment": 0.0, "spin moment of V": 0.0}, "volume_above_measured_percent": -5.1}, {"method": "revPBE", "program": "our DFT code", "values": {"magnetic order": "none", "net spin moment": 0.0, "spin moment of V": 0.0}, "volume_above_measured_percent": -0.5, "vCPU_hours": 0.43, "longest_run": "Our DFT code, revPBE single point (16 atoms, 250 k-points, spin-polarised, light settings): 1.8 min on 4 vCPUs (AMD EPYC)"}, {"method": "RPBE", "program": "our DFT code", "values": {"magnetic order": "none", "net spin moment": 0.0, "spin moment of V": 0.0}, "volume_above_measured_percent": 0.1, "vCPU_hours": 0.36, "longest_run": "Our DFT code, RPBE single point (16 atoms, 250 k-points, spin-polarised, light settings): 92 s on 4 vCPUs (AMD EPYC)"}], "GGAs with dispersion forces": [{"method": "BEEF-vdW", "program": "VASP 6.6.1", "values": {"magnetic order": "none", "net spin moment": 0.0, "spin moment of V": 0.0}, "volume_above_measured_percent": -2.0}, {"method": "optB86b-vdW", "program": "VASP 6.6.1", "values": {"magnetic order": "none", "net spin moment": 0.0, "spin moment of V": 0.0}, "volume_above_measured_percent": -3.6}, {"method": "optB88-vdW", "program": "VASP 6.6.1", "values": {"magnetic order": "none", "net spin moment": 0.0, "spin moment of V": 0.0}, "volume_above_measured_percent": -2.4}, {"method": "PBE+D3", "program": "our DFT code", "values": {"magnetic order": "none", "net spin moment": 0.0, "spin moment of V": 0.0}, "volume_above_measured_percent": -6.1, "vCPU_hours": 0.37, "longest_run": "Our DFT code, PBE+D3 single point (16 atoms, 250 k-points, spin-polarised, light settings): 2.2 min on 4 vCPUs (Intel Xeon)"}, {"method": "rev-vdW-DF2", "program": "VASP 6.6.1", "values": {"magnetic order": "none", "net spin moment": 0.0, "spin moment of V": 0.0}, "volume_above_measured_percent": -3.5}, {"method": "revPBE+D3", "program": "our DFT code", "values": {"magnetic order": "none", "net spin moment": 0.0, "spin moment of V": 0.0}, "volume_above_measured_percent": -8.3, "vCPU_hours": 0.4, "longest_run": "Our DFT code, revPBE+D3 single point (16 atoms, 250 k-points, spin-polarised, light settings): 2.0 min on 4 vCPUs (Intel Xeon)"}, {"method": "rVV10", "program": "VASP 6.6.1", "values": {"magnetic order": "none", "net spin moment": 0.0, "spin moment of V": 0.0}, "volume_above_measured_percent": -1.2}, {"method": "vdW-DF-cx", "program": "VASP 6.6.1", "values": {"magnetic order": "none", "net spin moment": 0.0, "spin moment of V": 0.0}, "volume_above_measured_percent": -4.6}, {"method": "vdW-DF2", "program": "VASP 6.6.1", "values": {"magnetic order": "none", "net spin moment": 0.0, "spin moment of V": 0.0}, "volume_above_measured_percent": 2.5}, {"method": "vdW-DF3-opt2", "program": "VASP 6.6.1", "values": {"magnetic order": "none", "net spin moment": 0.0, "spin moment of V": 0.0}, "volume_above_measured_percent": -3.8}], "meta-GGAs": [{"method": "LAK", "program": "VASP 6.6.1", "qualified_as": {"net spin moment": "in its own antiferromagnetic order"}, "values": {"magnetic order": "antiferromagnetic", "net spin moment": 0.0, "spin moment of V": 0.7}, "volume_above_measured_percent": 0.3}, {"method": "MS2", "program": "VASP 6.6.1", "qualified_as": {"magnetic order": "undecided"}, "notes": ["In our tests on magnetic metals, MS2's runs in VASP on one structure settled in states up to 0.17 eV per atom apart."], "values": {"magnetic order": "ferromagnetic", "net spin moment": 0.64, "spin moment of V": 0.15}, "volume_above_measured_percent": -3.7}, {"method": "revTPSS", "program": "VASP 6.6.1", "qualified_as": {"magnetic order": "undecided"}, "values": {"magnetic order": "ferromagnetic", "net spin moment": 0.18, "spin moment of V": 0.04}, "volume_above_measured_percent": -4.4}, {"method": "r²SCAN", "program": "our DFT code", "qualified_as": {"magnetic order": "undecided"}, "notes": ["In our tests r²SCAN made most magnetic metals' net moments too large, a few by over half. A weak moment can be several times too large, and even a large one may not be real."], "values": {"magnetic order": "ferromagnetic", "net spin moment": 0.75, "spin moment of V": 0.18}, "volume_above_measured_percent": -3.4, "vCPU_hours": 1.0, "longest_run": "Our DFT code, r²SCAN single point (8 atoms, 500 k-points, spin-polarised, light settings): 1.9 min on 4 vCPUs (AMD EPYC)"}, {"method": "r²SCAN", "program": "VASP 6.6.1", "qualified_as": {"magnetic order": "undecided"}, "notes": ["In our tests r²SCAN made most magnetic metals' net moments too large, a few by over half. A weak moment can be several times too large, and even a large one may not be real."], "values": {"magnetic order": "ferromagnetic", "net spin moment": 0.74, "spin moment of V": 0.18}, "volume_above_measured_percent": -3.4}, {"method": "r²SCAN", "program": "ABINIT 10.8.3", "qualified_as": {"magnetic order": "undecided"}, "notes": ["In our tests r²SCAN made most magnetic metals' net moments too large, a few by over half. A weak moment can be several times too large, and even a large one may not be real."], "values": {"magnetic order": "ferromagnetic", "net spin moment": 0.75, "spin moment of V": 0.18}, "volume_above_measured_percent": -2.9}, {"method": "r²SCAN+D3", "program": "our DFT code", "qualified_as": {"magnetic order": "undecided"}, "notes": ["In our tests, without D3, r²SCAN made most magnetic metals' net moments too large, a few by over half. A weak moment can be several times too large, and even a large one may not be real."], "values": {"magnetic order": "ferromagnetic", "net spin moment": 0.76, "spin moment of V": 0.18}, "volume_above_measured_percent": -5.2, "vCPU_hours": 1.5, "longest_run": "Our DFT code, r²SCAN+D3 single point (8 atoms, 500 k-points, spin-polarised, light settings): 4.7 min on 4 vCPUs (Intel Xeon)"}, {"method": "r²SCAN+D4", "program": "our DFT code", "qualified_as": {"magnetic order": "undecided"}, "notes": ["In our tests, without D4, r²SCAN made most magnetic metals' net moments too large, a few by over half. A weak moment can be several times too large, and even a large one may not be real."], "values": {"magnetic order": "ferromagnetic", "net spin moment": 0.75, "spin moment of V": 0.18}, "volume_above_measured_percent": -4.1, "vCPU_hours": 1.3, "longest_run": "Our DFT code, r²SCAN+D4 single point (8 atoms, 500 k-points, spin-polarised, light settings): 2.2 min on 4 vCPUs (AMD EPYC)"}, {"method": "r²SCAN+rVV10", "program": "our DFT code", "qualified_as": {"magnetic order": "undecided"}, "notes": ["In our tests, without rVV10, r²SCAN made most magnetic metals' net moments too large, a few by over half. A weak moment can be several times too large, and even a large one may not be real."], "values": {"magnetic order": "ferromagnetic", "net spin moment": 0.74, "spin moment of V": 0.18}, "volume_above_measured_percent": -4.0, "vCPU_hours": 1.6, "longest_run": "Our DFT code, r²SCAN+rVV10 single point (16 atoms, 250 k-points, spin-polarised, light settings): 2.2 min on 16 vCPUs (Intel Xeon)"}, {"method": "SCAN", "program": "VASP 6.6.1", "values": {"magnetic order": "ferromagnetic", "net spin moment": 0.83, "spin moment of V": 0.2}, "volume_above_measured_percent": -3.8}], "hybrid functionals": [{"method": "B3LYP", "program": "our DFT code", "qualified_as": {"magnetic order": "with moments that are too faint to trust"}, "values": {"magnetic order": "ferromagnetic", "net spin moment": 0.36, "spin moment of V": 0.08}, "volume_above_measured_percent": -1.8, "vCPU_hours": 2.2, "longest_run": "Our DFT code, r²SCAN single point (8 atoms, 500 k-points, spin-polarised, light settings): 1.9 min on 4 vCPUs (AMD EPYC)"}, {"method": "HSE06", "program": "our DFT code", "qualified_as": {"magnetic order": "with moments that are too faint to trust"}, "values": {"magnetic order": "ferromagnetic", "net spin moment": 0.46, "spin moment of V": 0.1}, "volume_above_measured_percent": -4.6, "vCPU_hours": 2.0, "longest_run": "Our DFT code, HSE06 relaxation (8 atoms, 108 k-points, spin-polarised, 3 steps): 2.0 min on 16 vCPUs (Intel Xeon)"}, {"method": "HSE06+D3", "program": "our DFT code", "qualified_as": {"magnetic order": "its energy against the other sort of order wasn't established"}, "values": {"magnetic order": "ferromagnetic", "net spin moment": 0.92, "spin moment of V": 0.21}, "volume_above_measured_percent": -9.6, "vCPU_hours": 2.4, "longest_run": "Our DFT code, r²SCAN+rVV10 single point (16 atoms, 250 k-points, spin-polarised, light settings): 2.2 min on 16 vCPUs (Intel Xeon)"}, {"method": "HSEsol", "program": "our DFT code", "qualified_as": {"magnetic order": "its energy against the other sort of order wasn't established"}, "values": {"magnetic order": "ferromagnetic", "net spin moment": 0.88, "spin moment of V": 0.2}, "volume_above_measured_percent": -6.9, "vCPU_hours": 2.1, "longest_run": "Our DFT code, r²SCAN single point (8 atoms, 500 k-points, spin-polarised, light settings): 1.9 min on 4 vCPUs (AMD EPYC)"}, {"method": "PBE0", "program": "our DFT code", "values": {"magnetic order": "none", "net spin moment": 0.0, "spin moment of V": 0.0}, "volume_above_measured_percent": -4.5, "vCPU_hours": 3.8, "longest_run": "Our DFT code, PBE0 relaxation (8 atoms, 108 k-points, spin-polarised, 4 steps): 5.6 min on 16 vCPUs (Intel Xeon)"}, {"method": "r²SCAN0", "program": "our DFT code", "qualified_as": {"magnetic order": "with moments that are too faint to trust"}, "values": {"magnetic order": "ferromagnetic", "net spin moment": 0.63, "spin moment of V": 0.15}, "volume_above_measured_percent": -5.3, "vCPU_hours": 2.8, "longest_run": "Our DFT code, r²SCAN0 relaxation (8 atoms, 108 k-points, spin-polarised, 4 steps): 3.6 min on 16 vCPUs (AMD EPYC)"}, {"method": "r²SCANh", "program": "our DFT code", "qualified_as": {"magnetic order": "its energy against the other sort of order wasn't established"}, "values": {"magnetic order": "ferromagnetic", "net spin moment": 0.96, "spin moment of V": 0.23}, "volume_above_measured_percent": -4.4, "vCPU_hours": 1.7, "longest_run": "Our DFT code, r²SCAN single point (8 atoms, 500 k-points, spin-polarised, light settings): 1.9 min on 4 vCPUs (AMD EPYC)"}]}, "without_a_value": [{"methods": ["PBE+U in our DFT code"], "why": "Our set-up doesn't run it: PBE+U's Hubbard U and elements' energies were fitted to oxides, and don't hold in an alloy."}, {"methods": ["OFR2 in VASP"], "why": "It gave no result. The electrons settled in another state when the bands were calculated."}]}